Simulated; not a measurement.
{"material": "amorphous Si₀.₈Y₀.₂O₁.₃₈N₀.₃₅ on GaN", "family": "amorphous insulators on GaN and silicon carbide", "design": {"channel": "GaN", "host": "Si", "guest": "Y", "share": 0.2, "nitrogen": 0.2}, "what": "one cell of amorphous Si₀.₈Y₀.₂O₁.₃₈N₀.₃₅", "formula": "Y8N14O55Si32", "method": "Quenched from the melt with the learned potential PET-MAD, which also gave the vibrations, and relaxed with its cell in r²SCAN (our DFT code). The gap with vibrations is from one snapshot, so its difference from the gap at rest is noisy. A gap is at Γ. It passes over one filled level for every 20 anions, and up to as many empty ones that are spread over fewer than ten atoms. The optical permittivity is from r²SCAN in VASP.", "check_against_measurements": {"summary": "Barriers for holes were compared with 18 photoemission values from three groups, mostly of simple oxides on GaN. A change of insulator within one group's values was 0.63 eV off, against 1.03 eV for predicting no change, but among the metal oxides alone it was hardly better than predicting no change. Barriers for electrons failed the same check (1.6 eV off, no better than no change), and oxynitrides, the interface's own dipole and the other properties are unchecked.", "properties": {"barrier for holes": {"bar": "missed, with an error in a change of 0.63 eV, where 0.5 was allowed and predicting no change gives 1.03", "least_change_taken_as_resolved": "0.65 eV"}}, "failed": {"barrier for electrons": "an error in a change of 1.63 eV, against a bar of 0.50 and 1.60 for predicting no change"}}, "known_limit": "Against 12 measured cases on GaN and SiC, ten of this method's conduction edges were within about 0.8 eV, as often high as low. MgO's was about 3 eV too low, and that of an oxide of Al and Ti 1.5 eV too high. So a change in the barrier for electrons between insulators was no better than predicting none.", "caveats": ["By our own rule, a cell is partly crystallised if its cations' strongest Bragg peak is over half a perfect crystal's. Glassy ones have 0.15 to 0.4 of it, and some lie between.", "The hybrid's gaps of these glasses can miss those of real films by about 2 eV either way. Silica's is 9.9 eV against a measured 8.9 (Afanas'ev and Stesmans, 2000), and MgO's barriers on GaN are 2.3 eV for holes and 0.1 for electrons, against a measured 1.2 and 2.8 (Supardan and colleagues, 2019)."], "quench_ps": 13.8, "partly_crystallised": false, "density_g_cm3": 2.845, "optical_permittivity_zz": 2.703, "gap_ev": {"r2scan": 3.995, "hse06": 4.937, "dielectric_dependent_pbe0": 6.746, "dielectric_dependent_pbe0_with_vibrations": 6.532}, "cations": {"Si": {"anions_around": 4.0, "median_bond_angstrom": 1.644}, "Y": {"anions_around": 6.125, "median_bond_angstrom": 2.328}}, "largest_force_left_ev_angstrom": 0.039, "structure_from_learned_potential": {"lattice_angstrom": [[11.636, 0.0, 0.0], [0.0, 11.636, 0.0], [0.0, 0.0, 11.636]], "sites_fractional": [["Si", 0.6402, 0.8045, 0.953], ["Si", 0.4872, 0.5717, 0.9025], ["Si", 0.9035, 0.419, 0.5865], ["O", 0.7208, 0.4648, 0.0881], ["Si", 0.2204, 0.6, 0.8915], ["O", 0.9711, 0.3883, 0.9472], ["Si", 0.7262, 0.6835, 0.3985], ["O", 0.3564, 0.6161, 0.8756], ["O", 0.5142, 0.236, 0.3926], ["N", 0.9657, 0.326, 0.6878], ["O", 0.9696, 0.8075, 0.3013], ["Si", 0.6055, 0.1828, 0.1032], ["O", 0.7171, 0.7779, 0.0714], ["N", 0.0424, 0.2002, 0.0643], ["O", 0.7874, 0.3133, 0.8449], ["O", 0.5309, 0.2769, 0.176], ["Y", 0.6333, 0.3723, 0.9325], ["O", 0.3281, 0.2163, 0.2446], ["Si", 0.3576, 0.9621, 0.4507], ["Si", 0.0123, 0.3415, 0.0736], ["Si", 0.6744, 0.92, 0.4089], ["Si", 0.9802, 0.96, 0.6346], ["N", 0.8416, 0.9921, 0.6813], ["O", 0.4975, 0.4941, 0.0226], ["O", 0.1698, 0.0578, 0.1805], ["N", 0.4652, 0.6422, 0.2771], ["O", 0.0769, 0.0112, 0.9355], ["Si", 0.0362, 0.1002, 0.1747], ["Si", 0.2919, 0.2148, 0.7865], ["O", 0.1181, 0.6658, 0.4412], ["N", 0.6489, 0.0401, 0.7649], ["Y", 0.6032, 0.6169, 0.1242], ["N", 0.083, 0.073, 0.6609], ["O", 0.489, 0.8554, 0.2003], ["Y", 0.6283, 0.4068, 0.468], ["O", 0.2235, 0.8983, 0.748], ["Y", 0.8923, 0.2808, 0.374], ["O", 0.7343, 0.8351, 0.8413], ["Si", 0.551, 0.1175, 0.4577], ["O", 0.7828, 0.6363, 0.2763], ["Si", 0.2135, 0.4332, 0.6983], ["Si", 0.4409, 0.288, 0.2803], ["O", 0.0162, 0.2025, 0.8405], ["O", 0.957, 0.9939, 0.1245], ["O", 0.1526, 0.5022, 0.595], ["N", 0.2443, 0.1794, 0.9145], ["Si", 0.0663, 0.2165, 0.701], ["Si", 0.1488, 0.7816, 0.7224], ["O", 0.6036, 0.0542, 0.1497], ["O", 0.8821, 0.543, 0.6434], ["O", 0.7335, 0.2416, 0.1043], ["O", 0.4219, 0.4196, 0.3205], ["Si", 0.1108, 0.1466, 0.9442], ["O", 0.4203, 0.2726, 0.7866], ["O", 0.8486, 0.0141, 0.9222], ["O", 0.5957, 0.0255, 0.3638], ["O", 0.5346, 0.3491, 0.6066], ["O", 0.2465, 0.5482, 0.2428], ["O", 0.973, 0.4283, 0.4593], ["N", 0.6294, 0.7901, 0.3656], ["O", 0.9563, 0.8194, 0.9837], ["O", 0.3476, 0.4545, 0.6758], ["Si", 0.9602, 0.9549, 0.9873], ["O", 0.3871, 0.0348, 0.1094], ["O", 0.9787, 0.9477, 0.4941], ["Si", 0.9212, 0.3189, 0.8336], ["Si", 0.3016, 0.0814, 0.2109], ["Si", 0.7683, 0.3632, 0.1665], ["N", 0.8413, 0.7446, 0.4762], ["O", 0.2274, 0.7105, 0.629], ["O", 0.3222, 0.091, 0.717], ["O", 0.9103, 0.3608, 0.174], ["O", 0.6719, 0.5823, 0.4739], ["O", 0.4105, 0.8369, 0.4206], ["Si", 0.2208, 0.0082, 0.6642], ["Si", 0.1471, 0.5466, 0.1457], ["Si", 0.2089, 0.6152, 0.5284], ["Y", 0.4862, 0.0639, 0.8596], ["O", 0.8029, 0.9491, 0.3649], ["N", 0.1955, 0.2849, 0.6986], ["O", 0.1199, 0.4111, 0.123], ["O", 0.1466, 0.7041, 0.8373], ["N", 0.5766, 0.6788, 0.9367], ["N", 0.0128, 0.826, 0.6875], ["O", 0.3231, 0.576, 0.4555], ["O", 0.9892, 0.1519, 0.2921], ["O", 0.1901, 0.5997, 0.0263], ["Si", 0.7703, 0.9722, 0.8154], ["Si", 0.4664, 0.3937, 0.7153], ["Si", 0.9063, 0.8631, 0.4099], ["Y", 0.8938, 0.7509, 0.1401], ["N", 0.5465, 0.9193, 0.9734], ["O", 0.6677, 0.9225, 0.5502], ["O", 0.326, 0.0145, 0.3283], ["O", 0.5627, 0.1949, 0.9718], ["N", 0.5408, 0.4772, 0.8037], ["O", 0.4437, 0.0532, 0.5168], ["Si", 0.4897, 0.7773, 0.3188], ["Si", 0.5081, 0.9571, 0.1082], ["O", 0.1799, 0.4822, 0.8253], ["O", 0.7943, 0.3456, 0.5347], ["Si", 0.703, 0.0335, 0.6304], ["Y", 0.8489, 0.7213, 0.6696], ["Si", 0.362, 0.5527, 0.3222], ["Y", 0.9705, 0.6076, 0.3708], ["O", 0.6594, 0.1402, 0.5454], ["O", 0.7352, 0.3564, 0.3014], ["O", 0.0274, 0.6065, 0.1864], ["O", 0.2489, 0.9619, 0.5358]]}, "structure_after_r2scan": {"lattice_angstrom": [[11.516, 0.125, 0.135], [0.125, 11.56, -0.165], [0.135, -0.165, 11.782]], "sites_fractional": [["Si", 0.6483, 0.7992, 0.9507], ["Si", 0.4924, 0.573, 0.8998], ["Si", 0.9028, 0.4234, 0.5895], ["O", 0.7119, 0.4553, 0.0935], ["Si", 0.227, 0.6112, 0.8922], ["O", 0.9685, 0.3963, 0.9482], ["Si", 0.7313, 0.6808, 0.3965], ["O", 0.364, 0.6262, 0.8709], ["O", 0.5136, 0.2371, 0.3936], ["N", 0.9626, 0.3327, 0.692], ["O", 0.9767, 0.8093, 0.3037], ["Si", 0.6131, 0.1722, 0.106], ["O", 0.7213, 0.7756, 0.0691], ["N", 0.0432, 0.2038, 0.0583], ["O", 0.7846, 0.3108, 0.8544], ["O", 0.5328, 0.2677, 0.179], ["Y", 0.623, 0.3641, 0.9392], ["O", 0.3276, 0.2082, 0.252], ["Si", 0.3473, 0.9606, 0.4435], ["Si", 0.014, 0.3472, 0.0692], ["Si", 0.6728, 0.9174, 0.4121], ["Si", 0.977, 0.9634, 0.6369], ["N", 0.8339, 0.9944, 0.6823], ["O", 0.493, 0.501, 0.0209], ["O", 0.1714, 0.0573, 0.1635], ["N", 0.4658, 0.637, 0.277], ["O", 0.07, 0.0114, 0.9277], ["Si", 0.0366, 0.1045, 0.1659], ["Si", 0.2939, 0.2139, 0.7799], ["O", 0.1116, 0.672, 0.4575], ["N", 0.636, 0.0356, 0.7685], ["Y", 0.6044, 0.6185, 0.1209], ["N", 0.0804, 0.0778, 0.6586], ["O", 0.4956, 0.846, 0.1983], ["Y", 0.6306, 0.4043, 0.4686], ["O", 0.2247, 0.9063, 0.7481], ["Y", 0.9018, 0.2896, 0.3726], ["O", 0.7388, 0.833, 0.8373], ["Si", 0.5439, 0.1181, 0.4594], ["O", 0.7934, 0.6363, 0.2742], ["Si", 0.2159, 0.4381, 0.702], ["Si", 0.44, 0.2827, 0.2828], ["O", 0.0174, 0.2081, 0.8397], ["O", 0.9528, 0.0006, 0.1193], ["O", 0.154, 0.5037, 0.6002], ["N", 0.2482, 0.1669, 0.9042], ["Si", 0.0655, 0.2223, 0.7015], ["Si", 0.1501, 0.7885, 0.7282], ["O", 0.6131, 0.0437, 0.1519], ["O", 0.8729, 0.5464, 0.6506], ["O", 0.7405, 0.232, 0.108], ["O", 0.4147, 0.416, 0.3173], ["Si", 0.111, 0.1446, 0.9378], ["O", 0.422, 0.2718, 0.7871], ["O", 0.8389, 0.016, 0.9226], ["O", 0.5936, 0.0231, 0.3665], ["O", 0.5359, 0.3448, 0.6043], ["O", 0.2427, 0.5511, 0.2442], ["O", 0.9757, 0.4368, 0.4643], ["N", 0.6311, 0.7867, 0.3649], ["O", 0.9533, 0.821, 0.9836], ["O", 0.3516, 0.4557, 0.6789], ["Si", 0.9534, 0.9573, 0.9834], ["O", 0.3937, 0.0293, 0.1126], ["O", 0.9773, 0.9477, 0.4986], ["Si", 0.9183, 0.3245, 0.8369], ["Si", 0.2989, 0.0751, 0.2101], ["Si", 0.7687, 0.3579, 0.1686], ["N", 0.8434, 0.7435, 0.4752], ["O", 0.2312, 0.71, 0.6373], ["O", 0.3237, 0.0933, 0.7023], ["O", 0.9124, 0.3665, 0.1726], ["O", 0.6765, 0.5783, 0.4665], ["O", 0.4091, 0.8362, 0.4169], ["Si", 0.2193, 0.0101, 0.6599], ["Si", 0.1531, 0.5504, 0.14], ["Si", 0.207, 0.6172, 0.535], ["Y", 0.4725, 0.0563, 0.8745], ["O", 0.8028, 0.9476, 0.37], ["N", 0.1955, 0.2902, 0.7021], ["O", 0.1255, 0.4151, 0.1121], ["O", 0.1518, 0.7181, 0.845], ["N", 0.59, 0.6719, 0.932], ["N", 0.0133, 0.8318, 0.6915], ["O", 0.319, 0.5761, 0.4543], ["O", 0.9955, 0.1563, 0.2866], ["O", 0.2037, 0.6071, 0.0275], ["Si", 0.7627, 0.9743, 0.8154], ["Si", 0.4698, 0.3901, 0.7162], ["Si", 0.9083, 0.8626, 0.4134], ["Y", 0.898, 0.7588, 0.1428], ["N", 0.5495, 0.9124, 0.9745], ["O", 0.6604, 0.9195, 0.5519], ["O", 0.3059, 0.0018, 0.3226], ["O", 0.5651, 0.1825, 0.9786], ["N", 0.5449, 0.4698, 0.8058], ["O", 0.427, 0.0596, 0.5035], ["Si", 0.4922, 0.7728, 0.318], ["Si", 0.5158, 0.9488, 0.1106], ["O", 0.1821, 0.4935, 0.8276], ["O", 0.799, 0.3449, 0.5336], ["Si", 0.6917, 0.0314, 0.6344], ["Y", 0.8477, 0.7276, 0.6695], ["Si", 0.3596, 0.5516, 0.3215], ["Y", 0.9795, 0.6105, 0.3645], ["O", 0.6464, 0.1371, 0.5519], ["O", 0.7377, 0.3525, 0.3031], ["O", 0.0307, 0.6121, 0.1797], ["O", 0.2418, 0.9542, 0.5338]]}, "run_times": ["r²SCAN and HSE06 on the channel's crystal in our DFT code (4 atoms): 11 s on 16 vCPUs (Intel Xeon).", "melt, quench and vibrations of the glass with PET-MAD, 6 runs (109 atoms): 800 to 2,280 s each on 4 vCPUs (AMD EPYC, Intel Xeon).", "r²SCAN relaxation of the glass in our DFT code, 6 runs (109 atoms): 178 to 402 s each on 16 vCPUs (AMD EPYC).", "levels of the glass in our DFT code, once with HSE06 and twice with dielectric-dependent PBE0, 6 runs (109 atoms): 219 to 388 s each on 16 vCPUs (AMD EPYC, Intel Xeon).", "melt and quench of the insulator on the channel with PET-MAD, 10 runs (299 atoms): 759 to 1,941 s each on 16 vCPUs (AMD EPYC, Intel Xeon).", "r²SCAN relaxation of the stack in our DFT code, 10 runs (389 atoms): 534 to 835 s each on 16 vCPUs (AMD EPYC)."]}